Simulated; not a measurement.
{"formula": "OsAl2", "space_group": "I4/mmm", "property": "Mössbauer parameters", "of": {"nucleus": "189Os"}, "method": {"name": "r²SCAN", "program": "our DFT code", "known_error": "These runs use's own PAW data, which differ from the ground state's."}, "notes": ["The parameters are for atoms at rest. Velocities are for the γ ray of 36.2 keV. The coupling is eQVzz, for the ground level's tabulated quadrupole moment Q of +860 mb (Stone, IAEA, INDC(NDS)-0833, 2021).", "The isomer shift is against a source of ¹⁸⁹Ir, from the density at the nucleus by a straight line that is fitted to the measured shifts of 5 sites. So few sites, none of them in an alloy, make the known error itself unsure, and three of them are complex ions, which we calculated in salts of our own choice. We haven't compared this nucleus's calculated couplings with measured ones.", "Spin–orbit coupling is left out, which can move the gradients at and beside Os. In our tests it moved some heavy elements' by next to nothing, and Bi's in Bi₂Se₃ by over half.", "The remaining notes are on the crystal's structure and ground state.", "In an intermetallic compound, boride, carbide or silicide of a transition metal, the gap in r²SCAN can be too wide as well as too narrow."], "values": {"sites": {"Os": {"isomer_shift_mm_per_s": 0.51, "quadrupole_coupling_mm_per_s": -23.06, "Vzz_1e21_V_per_m2": -32.4, "asymmetry": 0, "Vzz_axis": "along c (towards a neighbouring Al)"}}}, "structure": {"cell": {"a": 3.157, "c": 8.31}, "sites": [["Os", "2a", 0, 0, 0], ["Al", "4e", 0, 0, 0.3387]], "relaxed_in": "r²SCAN", "starting_structure": "a calculated one from the Materials Project"}, "ground_state": {"method": "r²SCAN", "program": "our DFT code", "energy_above_hull_meV_per_atom": 0, "magnetic_order": "none"}, "notes_on_the_results": {"notes": ["By Löwdin's projections in our DFT code, Os's d orbitals hold 7.29 electrons, and dxy + dx²−y² − (dxz + dyz)/2 − dz² is −0.16, with z along the axis of Vzz. These counts move charge from anions to cations, so they compare only between sites with like neighbours, and to about 0.03 electron. A positive imbalance makes Vzz more positive, but uneven p orbitals, which aren't counted, often outweigh it.", "The remaining notes are on the crystal's structure and ground state.", "An estimate puts this formula's other structure higher. It rests on a stored DFT result in VASP's r²SCAN+rVV10, shifted by a fit to the scale of our DFT code's r²SCAN. Only the shift depends on a structure that a learned potential relaxed."]}, "run_times": {"this_property": ["Our DFT code, r²SCAN single point with electric field gradients (3 atoms, 864 k-points): 14 s on 4 vCPUs (Intel Xeon).", "Our DFT code, r²SCAN single point (3 atoms, 864 k-points): 5 s on 4 vCPUs (Intel Xeon).", "Together these used 76 vCPU-seconds."]}}